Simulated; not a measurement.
{"series": "Loss of F from MHF as a radical, in the gas", "what_changes": "the central atom, M", "about": "These values are gathered from the members' own records, and the series may have further members that aren't given here. A pair of members is compared in the methods that have both. The methods disagree on it if two put it in opposite orders, each by more than any stated margin, and it's otherwise too close to tell if one is within that margin. Signs are counted likewise. A percentage is null where the mean size is within the margin. Agreement between methods doesn't show that they're right.", "quantities": [{"quantity": "the reaction's enthalpy at 298 K, in kJ/mol", "methods_and_checks": ["Single points, in Gaussian bases, on PBE0-D3(BJ) structures, with shared vibrational and spin–orbit terms. CCSD(T) is in a triple-zeta basis, with MP2's correction to quadruple zeta. A member may never have been made. The check that follows covers only the members that are marked as within it. On 36 measured main-group bond enthalpies (nearly all to H, halogens or alkyls, and none of them to Ga or In), ωB97M-V is off by a mean of 10 kJ/mol (3.1%), and passes the marks that were set beforehand."], "members": [{"member": "ZnHF", "note": "It's within the check.", "ωB97M-V": 535.4, "PBE0-D3(BJ)": 518.4, "r²SCAN-D4": 532.2, "ωB97M(2)": 536.2, "CCSD(T)": 544.0}, {"member": "SeHF", "note": "It's within the check.", "ωB97M-V": 321.2, "PBE0-D3(BJ)": 315.4, "r²SCAN-D4": 320.4, "ωB97M(2)": 322.4, "CCSD(T)": 313.5}, {"member": "TeHF", "note": "It's within the check. TeH has a degenerate ground state, whose spin–orbit lowering (about 22 kJ/mol to first order) is treated only roughly, and may be missed in part or wholly. Every method shares that error.", "ωB97M-V": 331.1, "PBE0-D3(BJ)": 324.4, "r²SCAN-D4": 331.4, "ωB97M(2)": 332.1, "CCSD(T)": 325.9}], "agreement": {"margin": 4.0, "all methods": {"on_each_member's_sign": {"agree": 3, "disagree": 0}, "on_each_pair's_order": {"agree": 3, "disagree": 0}}, "PBE0-D3(BJ) against ωB97M-V": {"on_each_member's_sign": {"agree": 3, "disagree": 0}, "on_each_pair's_order": {"agree": 3, "disagree": 0}, "mean_difference": -9.83, "mean_absolute_difference_as_percent_of_the_mean_size": 2.5, "mean_absolute_difference_in_changes_between_members_as_percent_of_their_mean_size": 5.2}, "r²SCAN-D4 against ωB97M-V": {"on_each_member's_sign": {"agree": 3, "disagree": 0}, "on_each_pair's_order": {"agree": 3, "disagree": 0}, "mean_difference": -1.23, "mean_absolute_difference_as_percent_of_the_mean_size": 0.4, "mean_absolute_difference_in_changes_between_members_as_percent_of_their_mean_size": 1.6}, "ωB97M(2) against ωB97M-V": {"on_each_member's_sign": {"agree": 3, "disagree": 0}, "on_each_pair's_order": {"agree": 3, "disagree": 0}, "mean_difference": 1.0, "mean_absolute_difference_as_percent_of_the_mean_size": 0.3, "mean_absolute_difference_in_changes_between_members_as_percent_of_their_mean_size": 0.2}, "CCSD(T) against ωB97M-V": {"on_each_member's_sign": {"agree": 3, "disagree": 0}, "on_each_pair's_order": {"agree": 3, "disagree": 0}, "mean_difference": -1.43, "mean_absolute_difference_as_percent_of_the_mean_size": 1.8, "mean_absolute_difference_in_changes_between_members_as_percent_of_their_mean_size": 7.6}}}, {"quantity": "the length of the bond that breaks, in Å", "methods_and_checks": ["Relaxed in PBE0-D3(BJ), in the DFT code. On 33 measured gas-phase bond lengths, PBE0-D3(BJ) is off by a mean of 0.009 Å (0.5%), and passes the marks that were set beforehand."], "members": [{"member": "ZnHF", "PBE0-D3(BJ)": 1.737}, {"member": "SeHF", "PBE0-D3(BJ)": 1.753}, {"member": "TeHF", "PBE0-D3(BJ)": 1.909}]}]}